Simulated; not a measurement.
{"formula": "K2Ni2Se5", "space_group": "C2/c", "property": "core-level shift in X-ray photoemission", "of": {"line": "Ni 2p", "reference": "NiAl, in space group 221"}, "method": {"name": "r²SCAN without spin–orbit coupling, with a core electron lifted to the Fermi level on one atom in a supercell of 54 atoms, and the valence electrons relaxed (ΔSCF). Our own script subtracts the reference crystal's result", "program": "VASP 6.6.1", "known_error": "Our only tests on magnets were ten lines of Fe, Co, Ni, NiO, Co₃Sn₂S₂, CuBi₂O₄ and VN (to which r²SCAN gives moments), of which divalent Cu's lay 1.5 eV below the measured one, and the others from 0.7 below to 0.4 above, while in ionic oxides without moments most lines were about 1 eV too high."}, "notes": ["A positive shift is a higher binding energy than the reference's. The initial-state part is from the level's depth in the ground state, and the screening part is positive where the hole is screened less well than in the reference. Satellites, vibrations and surfaces are left out.", "The level's depth is from the crystal's own cell, and the screening part from two runs of the supercell with the same settings, with the hole and without. There the hole's atom is a species of its own, and the others may have softer PAW files.", "The reference was calculated at its measured structure.", "The remaining notes are on the crystal's structure and ground state.", "Without a U, r²SCAN+rVV10 can turn an insulating sulfide or selenide with moments into a metal, as r²SCAN did GaV₄S₈ in our tests, though most such metals had no gap in HSE06 either."], "caution": "Some of these results are doubtful; see the notes after them.", "values": {"binding_energy_from_the_fermi_level_eV": 852.59, "binding_energy_shift_eV": -0.21, "initial_state_part_eV": 0.21, "screening_part_eV": -0.42, "counted_from": "the Fermi level", "reference_counted_from": "the Fermi level"}, "structure": {"cell": {"a": 10.44, "b": 8.004, "c": 11.022, "beta": 111.34}, "sites": [["K", "8f", 0.2383, 0.1808, 0.3214], ["Ni", "8f", 0.0942, 0.3375, 0.9469], ["Se", "4e", 0, 0.8263, 0.25], ["Se", "8f", -0.0013, 0.4016, 0.3905], ["Se", "8f", 0.1808, 0.0776, 0.0216]], "relaxed_in": "r²SCAN+rVV10", "starting_structure": "a calculated one from the Open Quantum Materials Database"}, "ground_state": {"method": "r²SCAN+rVV10", "program": "our DFT code", "energy_above_hull_meV_per_atom": 96, "magnetic_order": "antiferromagnetic"}, "notes_on_the_results": {"notes": ["The spins were started in the crystal's antiferromagnetic order. The reference, NiAl, is calculated with no moments allowed, so any shift includes what the moments themselves do. The calculated moment on Ni, if it is real, would split the line into a multiplet. That is left out, since the level is averaged over both spins, so a spectrum's tallest peak may lie elsewhere. The hole changes its atom's valence moment from 0.4 to 0.0 μB. A real line then has satellites, and this is the energy of its best screened part.", "The remaining notes are on the crystal's structure and ground state.", "DFT often gives a metal weak moments that the real one lacks, so this one's may not be real."]}, "run_times": {"this_property": ["VASP, r²SCAN ground state with its core levels, 2 runs: 33 s (2 atoms, 8,788 k-points) and 28 min (18 atoms, 192 k-points, spin-polarised) on 16 vCPUs.", "VASP, r²SCAN ΔSCF core-level binding energy from a ground state and a core-hole run, 2 runs: 3.7 min (32 atoms, 4×4×4 k-mesh) and 3.8 h (54 atoms, 3×3×3 k-mesh, spin-polarised) on 16 vCPUs (AMD EPYC).", "Together these used 70 vCPU-hours.", "Its runs, timed or not, include those on its reference."]}}